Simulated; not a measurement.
{"formula": "HgGa4As4Se", "space_group": "R3m", "property": "surface energy and band edges", "of": {"face": "(0 1 -1 20)", "terminations": ["half a plane of Se, with HgGa4As4 at 0.27 Å beneath it as cut", "half a plane of Se, with HgGa4As4 at 1.77 Å beneath it as cut"]}, "method": {"name": "r²SCAN+rVV10 on a slab", "program": "dft"}, "notes": ["The cut leaves half of one plane on each side, and a face that ends in a whole plane can have very different values.", "The cut breaks 6.1 Ga–As (2.45 to 2.46 Å), 2.2 Hg–Se (2.68 Å), 0.9 Hg–As (2.53 Å) and 0.4 Ga–Se (2.40 Å) bonds per nm², for the two new faces together.", "The slab's two sides differ, so its energy and stress are their means, and any pair of numbers is in the order of the terminations.", "The slab is bare and stoichiometric. A learned potential (PET-OMat) chose its cut.", "The values leave out spin–orbit coupling.", "The remaining notes are on the crystal's structure and ground state.", "Without spin–orbit coupling, a narrow gap in r²SCAN+rVV10 of a compound of Sb, Te, Hg or Tl can be too wide as well as too narrow.", "With spin–orbit coupling a gap in r²SCAN+rVV10 is usually too narrow, so it needn't be nearer the real one than the gap without."], "caution": "Some of these results are doubtful; see the notes after them.", "values": {"mean_surface_energy_J_per_m2": null, "ionisation_energy_eV": null, "electron_affinity_eV": null}, "structure": {"cell": {"a": 4.026, "c": 50.365}, "sites": [["Hg", "3a", 0, 0, 0], ["Ga", "3a", 0, 0, 0.1949], ["Ga", "3a", 0, 0, 0.3992], ["Ga", "3a", 0, 0, 0.5925], ["Ga", "3a", 0, 0, 0.7971], ["As", "3a", 0, 0, 0.0503], ["As", "3a", 0, 0, 0.2436], ["As", "3a", 0, 0, 0.4479], ["As", "3a", 0, 0, 0.8457], ["Se", "3a", 0, 0, 0.6402]], "relaxed_in": "r²SCAN+rVV10", "starting_structure": "a calculated one, made by putting other elements into a structure from the Materials Project or the Crystallography Open Database and relaxing it with the learned potential PET-OMat", "slab": {"atoms": 180, "thickness_A": 18.4, "surface_cell": {"a": 8.05, "b": 28.67, "gamma": 90.0}}}, "ground_state": {"method": "r²SCAN+rVV10", "program": "dft", "energy_above_hull_meV_per_atom": 17, "magnetic_order": "none"}, "notes_on_the_results": {"notes": ["As cut, the slab has an electric field inside, from a polar cut or from charge that passes between its sides, and it wasn't relaxed. Another termination of this face needn't have one. Such a field tilts a slab's levels, and makes its energy depend on its thickness. So its figures are unreliable, and none is given as a value."], "on_the_method": {"known_error": "None applies, since it gives no value."}}, "run_times": {"this_property": ["The learned potential PET-OMat, first guess at the structure, which DFT may not use (10 atoms): 8 s on 4 vCPUs (AMD EPYC).", "The learned potential PET-OMat, screening and relaxations of candidate slabs, 4 runs (at most 128 atoms): from 34 s (1 face) to 4.7 min (14 faces) on 16 vCPUs, summing to 7.8 min.", "r²SCAN+rVV10 relaxation in a fixed cell, 7 runs (cell with vacuum): from 41 s (20 atoms, 54 k-points, 4 steps) to 3.5 min (90 atoms, 8 k-points, 7 steps) on 16 vCPUs (AMD EPYC), summing to 15 min.", "r²SCAN+rVV10 single point, 27 runs: from 12 s (10 atoms, 119 k-points) to 8.9 min (100 atoms, 28 k-points, cell with vacuum) on 16 vCPUs (AMD EPYC), summing to 69 min.", "r²SCAN+rVV10 single point, 2 runs: 29 s (20 atoms, 15 k-points, cell with vacuum) and 60 s (10 atoms, 170 k-points) on 4 vCPUs (AMD EPYC).", "r²SCAN+rVV10 single point (180 atoms, 14 k-points, cell with vacuum): 11 min on 32 vCPUs (Intel Xeon).", "r²SCAN+rVV10 single point with band energies, 2 runs (90 atoms, cell with vacuum): 4.8 min (7 k-points, bands at 15 k-points) and 6.0 min (10 k-points, bands at 17 k-points) on 16 vCPUs (AMD EPYC).", "r²SCAN+rVV10 single point with band energies (10 atoms, 100 k-points, bands at 1 k-point): 16 s on 4 vCPUs (AMD EPYC).", "HSE06 single point, 4 runs: from 28 s (10 atoms, 100 k-points) to 5.7 min (60 atoms, 4 k-points, cell with vacuum) on 16 vCPUs (AMD EPYC), summing to 11 min.", "Together these used 36 vCPU-hours.", "These runs were for 7 cuts of its faces together."]}}